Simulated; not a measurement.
{"property": "local vibrational modes of a defect", "host": "bulk hexagonal BN", "formula": "BN", "defect": "B on a site of N paired with an interstitial H", "symbol": "B_N–H_i", "charge": "0", "space_group_of_the_host": "P6_3/mmc", "series": ["Local modes of an interstitial H paired with another defect, in bulk hexagonal BN", "Local modes of B_N–H_i in bulk hexagonal BN, by charge", "Local modes of B_N–H_i(0) across hosts"], "method": "Every value is calculated by DFT, and not measured, in the plane-wave PAW program VASP 6.6.1, and is in the meta-GGA r²SCAN unless it's under another method's name. The cell has 96 sites, on the measured lattice (Wyckoff, Crystal Structures, volume 1, 1963), with one mean-value k-point, a cutoff of 500 eV and the PAW files B_GW, H_GW and N_GW_new. Each run began with a rough one in PBEsol. The form and spin that it starts from were the lowest at this charge in HSE06, in a search of many sites, shapes and spins in our DFT code, on an earlier build, in which this charge is stable for some Fermi levels. That leaves out states whose carrier spreads into the host's bands. Such a search misses a lower form in about 4% of cases. r²SCAN relaxed that start, and moved each light atom (H#1 and B#2) by ±0.02 Å along three axes. The other force constants began as the perfect supercell's in r²SCAN, with guessed springs for new bonds. Those that a local mode needs were then calculated, by further moves along it, until at least 95% of it lay along calculated moves. That analysis is by our own code. To compare methods, the screened hybrid HSE06 and the GGAs PBEsol and RPBE were each set to relax the defect in that cell, and to move it there along the highest of those modes, up to three (only the highest of a degenerate set), allowing for a small change in their shape. All keep that one lattice. Each method's own would change its values. A stretch's anharmonic levels solve Schrödinger's equation on r²SCAN's curve along that mode alone. That leaves out its coupling to bends, rotation and the neighbours' own motion, which matters most for H between two atoms or in a strong hydrogen bond. There is no dispersion term, spin–orbit coupling, temperature or zero-point expansion of the lattice.", "lab_check": "For modes of H, r²SCAN passed a check against 43 measured lines, mostly stretches, in Si, Ge, III–V and II–VI compounds and oxides. Taking the anharmonic fundamental where one is given, it was 3.3% off on average and 12% at worst, and its changes between defects in one host were 15% off, with the right sign in all 61 that were over 3%. Ten of those stretches have only a harmonic value, which was 5% too high on average. With the same anharmonic shifts, HSE06 was about 4% off (mostly too high), PBEsol 6% (mostly too low) and RPBE 3%. For modes of heavier atoms, r²SCAN passed a check against 45 measured lines in semiconductors, with none in an oxide. It found no mode for one. Its harmonic values of the rest were 2.0% off on average and 9% at worst, and its changes between defects in one host were 8% off, with the right sign in 269 of the 270 that were over 3%. HSE06 was about 2% off, and PBEsol and RPBE 3 to 4% too low. Over both H and heavier atoms, 45 isotope shifts were 4.6% off. Most of the measured lines were read in abstracts, reviews and tables, and no mode in a gap of the host's bands was among them.", "known_error": "In 95 defects in oxides, nitrides and other crystals with wide gaps, a cell of about twice this size changed local modes by 0.5% on average and 2.6% at most, but for one that relaxed otherwise. A 2×2×2 k-mesh changed those of about 120 defects by 0.2% on average and 3% at most. Harder PAW files at 950 eV changed 115 defects' modes by 0.5% on average and 7% at most. Moving every atom changed three defects' by at most 0.2%. A mode near a band's edge can count as local in one cell and not in another, and one can be missed if it's weakly localised, above all in a gap, or if it lies mostly on a displaced neighbour. Under 1,000 cm⁻¹ HSE06's values, which come from its forces, are now and then rough. ", "definitions": "A local mode here lies outside the perfect crystal's phonon bands (over 1% above their top, or in a gap and 2.5% clear of them), and has at least 30% of its kinetic energy on the light atoms and their neighbours. The defect's other atoms may have modes of their own, which are given apart, and only where they were calculated and lie over 2% above the bands. The point group is that of the atoms within about 3 Å of the defect, to 0.05 Å. Modes that it makes degenerate are given as one, at their mean, since the cell's shape and its k-points can split them, and can lower the point group too. Wavenumbers are harmonic unless they're called anharmonic, and are for each element's commonest isotope. Whether a mode shows in infrared absorption or Raman scattering isn't calculated. A light atom's force constants and own wavenumbers are with every other atom held, along its three principal axes, and aren't lines of a spectrum. Its quartiles are those of the wavenumbers among which its kinetic energy along that axis is shared once all atoms move. Inside the host's bands these are rough, since they rest mostly on the perfect crystal's force constants, and are no sharp lines. A small v is a vacancy.", "structure_in_r²SCAN": {"shape": "One H lies between the sites, with 2 B at 1.23 to 1.38 Å. One B lies 0.58 Å from a 3-fold site of N, with 1 H at 1.23 Å and 3 B at 1.59 to 1.69 Å. Those two atoms are 1.23 Å apart.", "point_group": "Cs", "atoms_Å": {"H#1": "0.000 0.000 0.000", "B#2": "0.824 -0.471 -0.786", "B#3": "-0.593 0.358 -1.198", "B#4": "0.748 -2.005 -1.191", "B#5": "2.106 0.368 -1.211"}, "largest_force_left_eV/Å": 0.008}, "electrons_in_r²SCAN": {"net_spin_μB": 1, "moments_in_the_atoms'_spheres_μB": {"B#2": 0.27, "B#3": 0.16}, "least_gap_within_one_spin_at_the_k_point_eV": 1.99, "energies_of_other_net_spins_above_it_unrelaxed_eV": {"3 μB": 4.5}}, "top_of_the_host's_phonon_bands_in_r²SCAN": "1541 cm⁻¹, from the force constants of a perfect cell of 168 sites. Those lack the long-range field of the longest longitudinal optical waves, which may lie higher, or in a gap. Without that field a gap among the optical bands can also close, and a mode in it then isn't listed.", "local_modes": [{"r²SCAN_wavenumber_cm⁻¹": 2355, "degeneracy": 1, "lies": "53% above the host's phonon bands", "motion": "It mainly stretches B#2–H#1.", "shares_of_its_kinetic_energy": {"H#1": 0.92, "B#2": 0.08}, "moves_for_a_longest_of_1": {"H#1": "-0.62 0.35 0.71", "B#2": "0.06 -0.03 -0.05"}, "changes_of_bonds_with_those_moves": {"H#1–B#2": 1.08, "H#1–B#3": 0.28}, "direction_of_H#1's_move": "45° from the c axis", "isotopes_in_r²SCAN": [{"change": "D in place of H at H#1", "wavenumber_cm⁻¹": 1744, "shift_cm⁻¹": -610.1, "ratio_of_H's_to_D's": 1.35}, {"change": "¹⁰B in place of ¹¹B at B#2", "wavenumber_cm⁻¹": 2364, "shift_cm⁻¹": 9.0}], "anharmonic_in_r²SCAN": {"fundamental_cm⁻¹": 2286, "change_from_the_harmonic_%": -2.9, "first_overtone_cm⁻¹": 4506, "fundamental_with_D_cm⁻¹": 1707, "ratio_of_H's_to_D's": 1.339, "change_in_B#2–H#1_in_Å_and_energy_in_eV": ["-0.315 1.645", "-0.157 0.307", "0.000 0.000", "0.157 0.187", "0.315 0.607", "0.472 1.126"], "notes": ["Of the terms that are left out, the neighbours' giving way to its mean pull would by itself lower it by roughly 1%."]}, "by_method_cm⁻¹": {"r²SCAN": 2355, "HSE06": 2348, "PBEsol": 2275, "RPBE": 2327}, "methods'_range_as_%_of_their_mean": 3.4}], "light_atoms_in_r²SCAN": [{"atom": "H#1", "neighbours_Å": {"B#2": 1.233, "B#3": 1.384}, "angle_between_them_°": 80, "principal_axes": [{"axis": "-0.62 0.35 0.71", "force_constant_eV/Å²": 19.0, "own_wavenumber_cm⁻¹": 2267, "quartiles_cm⁻¹": [2350, 2350, 2350]}, {"axis": "0.61 -0.35 0.71", "force_constant_eV/Å²": 7.3, "own_wavenumber_cm⁻¹": 1404, "quartiles_cm⁻¹": [1440, 1440, 1440]}, {"axis": "-0.49 -0.87 0.00", "force_constant_eV/Å²": 2.11, "own_wavenumber_cm⁻¹": 755, "quartiles_cm⁻¹": [660, 770, 780]}], "harmonic_zero_point_energy_saved_by_D_meV": 78}, {"atom": "B#2", "neighbours_Å": {"H#1": 1.233, "B#4": 1.588, "B#5": 1.59, "B#3": 1.693}, "principal_axes": [{"axis": "0.03 -0.98 -0.17", "force_constant_eV/Å²": 42.2, "own_wavenumber_cm⁻¹": 1022, "quartiles_cm⁻¹": [560, 970, 1290]}, {"axis": "0.96 0.08 -0.28", "force_constant_eV/Å²": 41.2, "own_wavenumber_cm⁻¹": 1009, "quartiles_cm⁻¹": [560, 940, 1060]}, {"axis": "0.29 -0.15 0.94", "force_constant_eV/Å²": 10.8, "own_wavenumber_cm⁻¹": 516, "quartiles_cm⁻¹": [250, 290, 630]}]}], "bonds_by_method_Å": {"H#1–B#2": {"r²SCAN": 1.233, "HSE06": 1.237, "PBEsol": 1.25, "RPBE": 1.24}}, "host_crystal": {"primitive_cell_Å": ["2.5040 0.0000 0.0000", "-1.2520 2.1685 0.0000", "0.0000 0.0000 6.6610"], "supercell_matrices": {"96 sites": [[3, 0, 1], [-3, 0, 1], [-2, -4, -1]]}}, "run_times": ["r²SCAN relaxation, force constants and local modes, in VASP, in the small cell (97 atoms): 3,090 s on 16 vCPUs (AMD EPYC).", "HSE06 relaxation and displacements, in VASP, in the small cell (97 atoms): 2,009 s on 32 vCPUs (AMD EPYC).", "PBEsol relaxation and displacements, in VASP, in the small cell (97 atoms): 671 s on 16 vCPUs (Intel Xeon).", "RPBE relaxation and displacements, in VASP, in the small cell (97 atoms): 405 s on 16 vCPUs (AMD EPYC).", "r²SCAN single point at another spin, in VASP, in the small cell (97 atoms): 141 s on 16 vCPUs (AMD EPYC)."]}